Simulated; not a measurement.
{"formula": "Ba2HoTaO6", "space_group": "I4/m", "property": "electronic permittivity and Born charges", "method": {"name": "HSE06 perturbation theory, with the ions held, on the structure from r²SCAN", "program": "our DFT code", "known_error": "In our tests of HSE06 on 19 crystals without moments, the electronic permittivity was typically 2% from the measured one, and at worst 35% too low, but no tested crystal had 4f in the core."}, "notes": ["The indices and the reflectance, at normal incidence, hold well below the gap and above the vibrations, and the polarisability is by Clausius and Mossotti's relation. A single permittivity is a mean over directions, and the single index and the reflectance follow from the mean electronic permittivity. The principal indices are listed lowest first, and the birefringence is their spread.", "Tensors have x along a and y in the plane of a and b, and a Born tensor is that of the atom at its site's listed position, with a row for each direction of the field. An element's sites are numbered in the structure's order.", "The structure's stability wasn't tested in HSE06.", "The values leave out spin–orbit coupling.", "The remaining notes are on the crystal's structure and ground state.", "Ho is calculated as trivalent, with its 4f electrons held in the core, so their moment and levels are left out. Its PAW file is pslibrary's, regenerated with an added f projector that was set by agreement with VASP.", "The gap in r²SCAN is usually too narrow, but the 4f levels that are left out, above all Pr's and Tb's, can really lie inside a wide gap, and make the real one narrower still.", "With spin–orbit coupling a gap in r²SCAN is usually too narrow, so it needn't be nearer the real one than the gap without.", "The ground state's values with spin–orbit coupling are our DFT code's without it, plus the changes that VASP finds in r²SCAN, since our DFT code can't add it with our PAW files that hold 4f electrons in the core."], "caution": "The crystal's structure or ground state is in some doubt; see the notes after the results.", "values": {"electronic_permittivity": 4.07, "refractive_index": 2.02, "principal_refractive_indices": [2.015, 2.015, 2.022], "birefringence": 0.007, "reflectance_below_the_gap": 0.114, "electronic_polarisability_Å3_per_formula_unit": 18.1, "electronic_permittivity_tensor": [[4.06, 0, 0], [0, 4.06, 0], [0, 0, 4.09]], "born_charges_e": [{"site": "Ba", "mean": 2.72, "tensor": [[2.7, -0.02, 0], [0.02, 2.7, 0], [0, 0, 2.77]]}, {"site": "Ho", "mean": 4.59, "tensor": [[4.58, 0.12, 0], [-0.12, 4.58, 0], [0, 0, 4.6]]}, {"site": "Ta", "mean": 6.55, "tensor": [[6.56, -0.01, 0], [0.01, 6.56, 0], [0, 0, 6.55]]}, {"site": "O1", "mean": -2.76, "tensor": [[-1.93, -0.01, 0], [0.01, -1.93, 0], [0, 0, -4.43]]}, {"site": "O2", "mean": -2.77, "tensor": [[-3.3, -1.25, 0], [-1.22, -3.04, 0], [0, 0, -1.96]]}]}, "structure": {"cell": {"a": 5.954, "c": 8.454}, "sites": [["Ba", "4d", 0, 0.5, 0.25], ["Ho", "2a", 0, 0, 0], ["Ta", "2b", 0, 0, 0.5], ["O", "4e", 0, 0, 0.2638], ["O", "8h", 0.2423, 0.2856, 0]], "relaxed_in": "r²SCAN", "starting_structure": "a calculated one from the Materials Project"}, "ground_state": {"method": "r²SCAN", "program": "our DFT code", "energy_above_hull_meV_per_atom": 0, "magnetic_order_without_4f_moments": "none"}, "notes_on_the_results": {"notes": ["The field's first k-mesh was too coarse, so HSE06's response is from a finer one.", "The remaining notes are on the crystal's structure and ground state.", "The ground state's band edges weren't searched for again with spin–orbit coupling, so its gap with that may be too wide."]}, "run_times": {"this_property": ["Our DFT code, HSE06 single point (10 atoms, 16 k-points): 18 s on 16 vCPUs (AMD EPYC).", "Our DFT code, HSE06 DFPT permittivity and Born charges with their ground state, 2 runs (10 atoms): 3.6 min (16 k-points) and 8.0 min (4×4×4 k-mesh, 4×4×4 k-mesh for the field's response in a reduced basis, 288-point k-mesh for the sum of the electric susceptibility, 2×2×2 k-mesh for the exact exchange in that response) on 16 vCPUs (AMD EPYC).", "Together these used 3.2 vCPU-hours."]}}